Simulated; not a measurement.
{"formula": "Cr2Fe5", "space_group": "I4/mmm", "property": "magnetocrystalline anisotropy and orbital moments", "method": {"name": "r²SCAN with spin–orbit coupling, in the projected form, by second variation, summed by tetrahedra", "program": "dft", "known_error": "On 20 ferromagnetic metals in our tests, given their measured structures and orders, it had the measured easy direction for 16 and the anisotropy constant within a factor of two for 10, but another order can reverse its sign. r²SCAN has no unique form for spins that can tilt. On 60 random magnets with small cells, in the DFT code but with smearing, older PAW data and coarser k-meshes, the spin–orbit part in its multicollinear form, which we trust less, differed from the projected form's by a median of 21%, and had the other sign for 6. In the projected form, second variation came within 10% of self-consistent runs for 56 of the 58 of those that had both."}, "notes": ["The anisotropy is for 0 K, and includes the dipolar energy. We haven't tested the orbital moments against measurements.", "The remaining notes are on the crystal's structure and ground state.", "r²SCAN puts the magnetic metals Cr, Fe and Co too low in energy beside many of their compounds, so one that has been made can seem unstable, most of all where that element is among its competing phases.", "r²SCAN can give a metal moments that are too large, or that the real one lacks, and can choose the wrong order."], "values": {"anisotropy_constant_MJ_per_m3": -1.06, "anisotropy_energy_meV_per_magnetic_atom": -0.08, "easy_plane_at_right_angles_to": "c", "direction_is_clear_of_the_k_point_error": true, "orbital_moments_μB": {"spins along c": {"Cr": -0.01, "Fe1": 0.051, "Fe2": 0.052, "Fe3": 0.054}, "spins along a": {"Cr": -0.012, "Fe1": 0.049, "Fe2": 0.05, "Fe3": 0.05}}}, "structure": {"cell": {"a": 2.891, "c": 20.229}, "sites": [["Cr", "4e", 0, 0, 0.2866], ["Fe", "2a", 0, 0, 0], ["Fe", "4e", 0, 0, 0.1384], ["Fe", "4e", 0, 0, 0.4296]], "relaxed_in": "r²SCAN", "starting_structure": "a calculated one from the Alexandria database"}, "ground_state": {"method": "r²SCAN", "program": "dft", "energy_above_hull_meV_per_atom": 78, "magnetic_order": "antiferromagnetic"}, "notes_on_the_results": {"notes": ["In the calculated order, spins are parallel out to 2.49 Å, and opposed in all of the Cr–Cr pairs at 2.52 Å and in all of the Cr–Fe2 pairs at 2.55 Å. An element's sites are numbered as they come in the structure. The real crystal's pattern can be another.", "Spin–orbit coupling is added to the collinear state by second variation. In r²SCAN the spin moments within atomic spheres are Cr ±2.40, Fe1 ±2.83, Fe2 ±2.77, Fe3 ±2.70 μB. The magnetic atoms are taken to be those of Cr, Fe1, Fe2 and Fe3.", "The spins lie in the plane at right angles to c. Along c they cost 0.080 meV per magnetic atom more, so K = −1.06 MJ/m³, to within about 0.09 from the k-points and how they are summed.", "In meV per magnetic atom, the energy along a less that along c is made of +0.026 from spin–orbit coupling in second variation with smearing, +0.014 from removing the smearing and −0.119 from the dipolar fields between the atoms (without a sample's shape). Half the change in each element's spin–orbit energy is Cr −0.013, Fe +0.038. That splits what two elements cause together equally between them, and would add up to the first part if second order were exact. The shares leave out what removing the smearing adds, so they are at best a rough guide to which element causes the anisotropy.", "Orbital moments are means over a site's atoms, projected on orthogonalised (Löwdin) atomic orbitals, in second variation, and positive where parallel to the atom's spin.", "The dipolar part is summed over the spin density of the run without spin–orbit coupling. It leaves out each atom's field on itself, taking an atom to be all the points that lie nearest to it.", "In its projected form, r²SCAN sees the spin density only along the direction that is being tested, so a tilt of the spins away from that direction has no exchange field.", "The finest k-mesh has 6,534 points. The directions' energies are summed on it by tetrahedra, which have no smearing but converge more slowly with the k-mesh. The density, the spin and orbital moments and the elements' shares have a Gaussian smearing of 0.1 eV. The PAW data and the cutoff, of 561 eV, are the defaults of the DFT code."]}, "run_times": {"this_property": ["r²SCAN single point (14 atoms, 242 k-points, spin-polarised): 29 s on 4 vCPUs (Intel Xeon).", "NumPy and SciPy, dipolar sum over the spin density: 6 s on 4 vCPUs (Intel Xeon).", "r²SCAN single point with force-theorem magnetic anisotropy, continued from the converged state, 3 runs (14 atoms, 242 k-points, spin-polarised): from 2.0 min to 15 min (6,534-point k-mesh for the non-self-consistent bands) on 4 vCPUs (Intel Xeon), summing to 24 min.", "Together these used 97 vCPU-minutes."]}}